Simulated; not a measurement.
{"formula": "Hf4FePd", "space_group": "P4/mcc", "property": "a calculation that gave no result", "of": {"calculation": "a Mössbauer calculation", "settings": {"element": "Fe"}}, "method": {"name": "a Mössbauer calculation, for the crystal as relaxed in r²SCAN", "program": "dft"}, "notes": ["The remaining notes are on the crystal's structure and ground state.", "r²SCAN puts the magnetic metals Cr, Fe and Co too low in energy beside many of their compounds, so one that has been made can seem unstable, most of all where that element is among its competing phases.", "r²SCAN can give a metal moments that are too large, or that the real one lacks, and can choose the wrong order."], "caution": "The crystal's structure or ground state is in some doubt; see the notes after the results.", "structure": {"cell": {"a": 6.396, "c": 5.547}, "sites": [["Hf", "8m", 0.1557, 0.3167, 0], ["Fe", "2a", 0, 0, 0.25], ["Pd", "2c", 0.5, 0.5, 0.25]], "relaxed_in": "r²SCAN", "starting_structure": "a calculated one from the Alexandria database"}, "ground_state": {"method": "r²SCAN", "program": "dft", "energy_above_hull_meV_per_atom": 81, "magnetic_order": "antiferromagnetic", "kind_of_order_is_decided_in_this_method": false}, "notes_on_the_results": {"notes": ["The electrons settled in another state when they were calculated again.", "The remaining notes are on the crystal's structure and ground state.", "The magnetic order is undecided, since the lowest states are too close to rank with confidence."]}, "run_times": {"this_calculation": ["r²SCAN single point with electric field gradients, 3 runs (24 atoms, 400 k-points, spin-polarised): 4.4 to 9.0 min each on 16 vCPUs (Intel Xeon), summing to 18 min."]}}